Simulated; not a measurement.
{"formula": "Rb2CoCl4", "space_group": "Pnma", "property": "magnetic ground state among collinear orders", "method": {"name": "r²SCAN+U+rVV10 (U = 2.3 eV on Co)", "program": "dft", "known_error": "On oxides and halides with a U in our tests, it told rightly whether a magnet has a net moment or is an antiferromagnet in 158 of 184, missed measured ordered moments by 0.3 μB on average, and gave an order to 10 of 11 that really have none. Its competing phases and elements may have used any of our builds. Put on one zero, their energies agreed within 0.13 meV per atom in nine of ten, but about one magnetic run in fifty ended in another state."}, "notes": ["The moments are spins alone, and a site's is that within a sphere whose radius is about 0.4 of its atom's shortest bond.", "A label such as Cl1 counts that element's sites, in the structure's order.", "In our tests on five chlorides and bromides, the gap in r²SCAN with a U was up to 1.5 eV too narrow."], "caution": "Some of these results are doubtful; see the notes after them.", "values": {"magnetic_order": "ferrimagnetic", "kind_of_order_is_decided_in_this_method": false, "net_moment_μB_per_formula_unit": 1.5, "magnetisation_T": 0.085, "site_moments_μB": {"Co": [2.56, -2.56], "Cl1": [0.04, -0.04], "Cl2": [0.05, -0.05], "Cl3": [0.05, -0.05]}, "list_of_orders": [{"order": "spins opposed in half of the Co–Co pairs at 5.79 Å, none at 6.36 Å and all at 7.09 Å", "energy_meV_per_magnetic_atom": -1.0}, {"order": "spins opposed in half of the Co–Co pairs at 5.79 Å, half at 6.36 Å and all at 7.09 Å", "energy_meV_per_magnetic_atom": -1.0}, {"order": "spins opposed in half of the Co–Co pairs at 5.79 Å, all at 6.36 Å and all at 7.09 Å", "energy_meV_per_magnetic_atom": -1.0}, {"order": "spins opposed in all of the Co–Co pairs at 5.79 Å, none at 6.36 Å and none at 7.09 Å", "energy_meV_per_magnetic_atom": -0.6}, {"order": "the ground state's order (spins opposed in half of the Co–Co pairs at 5.79 Å, half at 6.36 Å and none at 7.09 Å)", "energy_meV_per_magnetic_atom": -0.3}, {"order": "parallel spins", "energy_meV_per_magnetic_atom": 0}]}, "structure": {"cell": {"a": 9.251, "b": 7.089, "c": 12.514}, "sites": [["Rb", "4c", 0.0189, 0.25, 0.1742], ["Rb", "4c", 0.3724, 0.25, 0.9129], ["Co", "4c", 0.2746, 0.25, 0.5754], ["Cl", "4c", 0.0184, 0.25, 0.9086], ["Cl", "4c", 0.1839, 0.25, 0.4068], ["Cl", "8d", 0.1767, 0.5064, 0.6538]], "relaxed_in": "r²SCAN+U+rVV10 (U = 2.3 eV on Co)", "starting_structure": "a calculated one from the Materials Project"}, "ground_state": {"method": "r²SCAN+U+rVV10", "program": "dft", "energy_above_hull_meV_per_atom": 1}, "notes_on_the_results": {"notes": ["By their coarse meshes of k-points, the list's energies can be several meV off.", "The crystal's relaxation began in space group Pna2_1 with 28 atoms in the primitive cell, and ended within 0.03 Å of the higher symmetry of space group Pnma.", "The magnetic order is undecided, since the lowest states are too close to rank with confidence. One of them has opposed spins and no net moment, and the values are for another. Spins are opposed in half of the Co–Co pairs at 5.79 Å and in half at 6.36 Å.", "No state is clearly lower than this one, of those found from 11 collinear starts. The list's distances and energies, per Co, are from rougher runs with fewer k-points, on the structure relaxed from parallel spins. With the two compared states relaxed and with the full k-points, this state lies 0.3 meV per Co below parallel spins. The gap depends on the order: in r²SCAN+U+rVV10 and on the same k-points, another state, with opposed spins and no net moment, has a gap that is 0.07 eV wider. In the rougher runs, an opposed order at −1.0 meV per Co has a gap in r²SCAN+U+rVV10 that is 0.14 eV wider than parallel spins'. The list leaves out further states, from −0.4 up.", "The electrons with a U may settle in several states, and this is the lowest that a search found in this cell."]}}